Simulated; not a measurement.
{"formula": "Ca3PdAl3Si2", "space_group": "P-62m", "property": "Bader charges", "method": {"name": "r²SCAN, with Bader's analysis of the density", "program": "our DFT code", "known_error": "In our tests on over 100 crystals, our DFT code's and VASP's mean charges of an element differed by 0.01 e in the median, and by about 0.3 e at most, in perchlorates, where our DFT code's match a calculation with all the electrons."}, "notes": ["A Bader charge is not an oxidation state: in a salt it's usually smaller, and in an alloy it also counts how the atoms share the space.", "Our own script averages the atoms' charges, and gives any maximum of the density on a bond between two like atoms of a non-metal or metalloid to those atoms.", "Electrons between the atoms, as in an electride, count as an atom's unless the density has a maximum there."], "structure": {"cell": {"a": 6.881, "c": 4.4}, "sites": [["Ca", "3f", 0.4248, 0, 0], ["Pd", "1a", 0, 0, 0], ["Al", "3g", 0.7645, 0, 0.5], ["Si", "2d", "1/3", "2/3", 0.5]], "relaxed_in": "r²SCAN", "starting_structure": "a calculated one from the Open Quantum Materials Database"}, "values": {"mean_charges_e": {"Ca": 1.33, "Pd": -2.45, "Al": 0.93, "Si": -2.16}, "mean_basin_volumes_Å3": {"Ca": 13.4, "Pd": 31.7, "Al": 14.1, "Si": 33.2}}, "ground_state": {"method": "r²SCAN", "program": "our DFT code", "energy_above_hull_meV_per_atom": 12, "magnetic_order": "none"}, "run_times": {"this_property": ["Our DFT code, r²SCAN single point with Bader charges (9 atoms, 539 k-points): 21 s on 4 vCPUs (AMD EPYC)."]}}